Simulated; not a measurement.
{"formula": "Sc2Zr2O7", "space_group": "C2/m", "property": "surface energy and band edges", "of": {"face": "(0 0 1)", "termination": "half a plane of Sc, with 2 O at 1.05 Å beneath it as cut"}, "method": {"name": "r²SCAN on a slab, with HSE06 for the band edges that are marked so", "program": "dft", "known_error": "In our tests on ten faces, ionisation energies were on average 0.4 eV off in HSE06 and 0.8 in r²SCAN, and up to 1.1 and 1.7 too low (MgO), and seven faces' affinities 0.3 and 0.4 eV off on average, and up to 0.9 and 1.2; the surface energy is untested."}, "notes": ["The band edges are the crystal's own, and leave out the face's states in the gap.", "The cut leaves half of one plane on each side, and a face that ends in a whole plane can have very different values.", "The cut breaks 20.1 Sc–O (2.04 to 2.28 Å) bonds per nm², for the two new faces together.", "The slab is bare and stoichiometric. A learned potential (PET-OMat) chose its cut and starting positions, from which r²SCAN relaxed it, with its middle held. A reconstruction may have been missed.", "The remaining notes are on the crystal's structure and ground state.", "The gap in r²SCAN is typically 20 to 30% too narrow, by our tests."], "caution": "Some of these results are doubtful; see the notes after them.", "structure": {"cell": {"a": 6.707, "b": 8.922, "c": 5.479, "beta": 100.57}, "sites": [["Sc", "4g", 0, 0.3113, 0], ["Zr", "4i", 0.2578, 0, 0.3969], ["O", "2c", 0, 0, 0.5], ["O", "4i", 0.4442, 0, 0.7438], ["O", "8j", 0.2284, 0.1846, 0.1953]], "relaxed_in": "r²SCAN", "starting_structure": "a calculated one from the Alexandria database", "slab": {"atoms": 33, "thickness_A": 16.2, "surface_cell": {"a": 5.58, "b": 5.58, "gamma": 106.1}}}, "values": {"surface_energy_J_per_m2": 0.9, "ionisation_energy_eV": 6.68, "electron_affinity_eV": 1.81, "ionisation_energy_hse06_eV": 7.4, "electron_affinity_hse06_eV": 1.45, "gap_at_face_eV": 4.69, "filled_surface_states_above_valence_top_eV": 0.18, "tensile_surface_stress_averaged_over_directions_N_per_m": 1.0, "outer_atoms_move_out_from_slab_middle_A": {"Sc": -1.16}}, "ground_state": {"method": "r²SCAN", "program": "dft", "energy_above_hull_meV_per_atom": 178, "magnetic_order": "none"}, "notes_on_the_results": {"notes": ["Relaxing forms new Sc–O bonds of 2.04 Å in place of severed ones.", "It moves Sc atoms by up to 2.0 Å, so the values are of a face that has rearranged, and may no longer end as it was cut.", "The surface energy isn't converged with thickness: a thinner slab gives 1.04 J/m².", "The surface stress isn't converged with thickness: a thinner slab gives 0.2 N/m."]}, "run_times": {"this_property": ["The learned potential PET-OMat, first guess at the structure, which DFT may not use (11 atoms): 10 s on 4 vCPUs (AMD EPYC).", "The learned potential PET-OMat, screening and relaxations of candidate slabs, 3 runs (at most 128 atoms): from 53 s (1 face) to 8.3 min (14 faces) on 16 vCPUs, summing to 11 min.", "r²SCAN relaxation in a fixed cell, 6 runs (cell with vacuum): from 13 s (22 atoms, 9 k-points, 6 steps) to 26 s (33 atoms, 9 k-points, 6 steps) on 16 vCPUs (Intel Xeon), summing to 2.1 min.", "r²SCAN single point, 4 runs (cell with vacuum): from 18 s (33 atoms, 12 k-points) to 30 s (55 atoms, 12 k-points) on 16 vCPUs (Intel Xeon), summing to 92 s.", "r²SCAN single point, 8 runs: from 11 s (11 atoms, 84 k-points) to 45 s (33 atoms, 6 k-points, cell with vacuum) on 4 vCPUs (Intel Xeon), summing to 3.5 min.", "r²SCAN single point with band energies, 3 runs (cell with vacuum): from 36 s (33 atoms, 16 k-points, bands at 38 k-points) to 86 s (55 atoms, 12 k-points, bands at 29 k-points) on 16 vCPUs (Intel Xeon), summing to 2.9 min.", "r²SCAN single point with band energies, 2 runs (11 atoms, bands at 1 k-point): 7 s (36 k-points) and 9 s (48 k-points) on 4 vCPUs (Intel Xeon).", "HSE06 single point with band energies (11 atoms, 36 k-points, bands at 5 k-points): 10 s on 16 vCPUs (Intel Xeon).", "HSE06 single point, 3 runs (cell with vacuum): from 22 s (22 atoms, 9 k-points) to 58 s (33 atoms, 6 k-points) on 16 vCPUs (Intel Xeon), summing to 1.9 min.", "Together these used 5.4 vCPU-hours.", "These runs were for 3 cuts of its faces together."]}}